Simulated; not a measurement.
{"formula": "Tl3MnIn3Br8", "space_group": "R-3m", "property": "relaxed structure and formation energy", "method": {"name": "r²SCAN+U+rVV10 (U = 1.7 eV on Mn)", "program": "our DFT code", "known_error": "On oxides and halides with a U in our tests, it missed measured formation enthalpies by 0.03 eV per atom and volumes by 2% on average. Its competing phases and elements may have used any of our builds. Put on one zero, their energies agreed within 0.13 meV per atom in nine of ten, but about one magnetic run in fifty ended in another state."}, "notes": ["A learned potential took the relaxation's first steps, and DFT finished it. No distortion of lower symmetry was looked for, except any that an order of spins or orbitals brings, so the crystal may be unstable against one.", "The values with spin–orbit coupling rest on a further run, with no atom moved and the spins started along c. All the others leave it out. In our tests on six compounds, our DFT code and VASP differed by 0.01 eV per atom on average in the coupling's effect on the formation energy.", "The hull is built from a list of measured and predicted phases of these elements, in the same method. Most of those were relaxed by a learned potential and then loosely by DFT, which in a few left the potential's cell as it was.", "The energies of the metals with a U, and of O₂, F₂ and Cl₂, each have a shift that is fitted to measured formation enthalpies.", "A label such as Br1 counts that element's sites, in the structure's order.", "Our list of phases has no other structure of this formula, so none was compared.", "Its gap is called direct or indirect in the zone of the magnetic cell, which is twice as large as the crystal's primitive cell and folds its bands.", "In our tests on five chlorides and bromides, the gap in r²SCAN with a U was up to 1.5 eV too narrow.", "With spin–orbit coupling a gap in r²SCAN+U+rVV10 is usually too narrow, so it needn't be nearer the real one than the gap without.", "r²SCAN+U+rVV10 can choose the wrong magnetic order, or give one to a crystal that really has none."], "caution": "Some of these results are doubtful; see the notes after them.", "values": {"formation_energy_eV_per_atom": -0.865, "energy_above_hull_meV_per_atom": 72, "band_gap_eV": 1.95, "gap_is_direct": true, "least_direct_gap_eV": 1.95, "density_g_per_cm3": 4.98, "volume_Å3_per_atom": 36.7, "magnetic_order": "antiferromagnetic", "kind_of_order_is_decided_in_this_method": true, "net_moment_μB_per_formula_unit": 0.0, "formation_energy_with_spin_orbit_eV_per_atom": -0.827, "band_gap_with_spin_orbit_eV": 1.82, "dimensions_of_bonding": 3, "is_polar": false, "nearest_neighbours_Å": {"Mn–Br": 2.73, "In–Br": 3.24, "Tl–Br": 3.27}, "neighbours": {"Tl": "6 Br (2 at 3.27 and 4 at 3.30 Å) [TlBr₆ octahedron, angles 72 to 108°]", "Mn": "6 Br at 2.73 Å [MnBr₆ octahedron]", "In": "6 Br (2 at 3.24 and 4 at 3.28 Å) [InBr₆ octahedron, angles 72 to 108°]", "Br1": "3 In at 3.24 Å and 3 Tl at 3.27 Å", "Br2": "1 Mn at 2.73 Å, 2 In at 3.28 Å and 2 Tl at 3.30 Å"}, "lowest_mixture_of_other_formulas": [{"formula": "InBr", "space_group": "Cmcm", "share_of_atoms": 0.4, "formation_energy_eV_per_atom": -0.741, "structure_is_from": "the Materials Project"}, {"formula": "TlMnBr3", "space_group": "Pnma", "share_of_atoms": 0.333, "formation_energy_eV_per_atom": -1.159, "structure_is_by_analogy": true}, {"formula": "TlBr", "space_group": "Pm-3m", "share_of_atoms": 0.267, "formation_energy_eV_per_atom": -0.954, "structure_is_from": "the Materials Project"}], "energy_above_that_mixture_meV_per_atom": 72}, "structure": {"cell": {"a": 9.193, "c": 22.561}, "sites": [["Tl", "9d", 0.5, 0, 0.5], ["Mn", "3a", 0, 0, 0], ["In", "9e", 0.5, 0, 0], ["Br", "6c", 0, 0, 0.251], ["Br", "18h", 0.1405, 0.8595, 0.0696]], "relaxed_in": "r²SCAN+U+rVV10 (U = 1.7 eV on Mn)", "before_relaxation": {"source": "a calculated one from the Alexandria database", "space_group": "R-3m", "cell": {"a": 9.332, "c": 22.953}, "sites": [["Tl", "9d", 0.5, 0, 0.5], ["Mn", "3a", 0, 0, 0], ["In", "9e", 0.5, 0, 0], ["Br", "6c", 0, 0, 0.2511], ["Br", "18h", 0.1393, 0.8607, 0.0687]]}}, "notes_on_the_results": {"notes": ["Through its 6 Br, Tl shares edges with 4 Tl, 2 Mn and 4 In, and corners with 6 In. Through its 6 Br, Mn shares edges with 6 Tl and 6 In. Through its 6 Br, In shares edges with 4 Tl, 2 Mn and 4 In, and corners with 6 Tl.", "The formation energy is relative to hcp Tl, Mn's fitted energy, fcc In and solid Br₂.", "The spins lie 9.2 Å or more apart and hardly couple, so they would be paramagnetic at all but the lowest temperatures.", "Occupations of the d shells' natural orbitals, out of 1 for each spin, with U = 1.7 eV on Mn: Mn, majority 1.00 × 5 and minority 0.09 × 2, 0.02 × 3.", "Its band edges weren't searched for again with spin–orbit coupling, so its gap with that may be too wide."]}, "run_times": {"relaxation_and_ground_state": ["The learned potential PET-OMat, first guess at the structure, which DFT may not use (15 atoms): 14 s on 4 vCPUs (Intel Xeon).", "Our DFT code, r²SCAN+U+rVV10 single point, 3 runs (15 atoms, spin-polarised): from 15 s (16 k-points, light settings) to 21 s (32 k-points, light settings) on 4 vCPUs (Intel Xeon), summing to 57 s.", "Our DFT code, r²SCAN+U+rVV10 single point, 3 runs (30 atoms, spin-polarised, light settings): from 10 s (8 k-points) to 34 s (16 k-points) on 16 vCPUs (Intel Xeon), summing to 60 s.", "Our DFT code, r²SCAN+U+rVV10 relaxation, 3 runs (spin-polarised): from 11 s (15 atoms, 16 k-points, 5 steps) to 59 s (30 atoms, 32 k-points, 3 steps) on 16 vCPUs (Intel Xeon), summing to 87 s.", "Our DFT code, r²SCAN+U+rVV10 single point with band energies, 3 runs (30 atoms, spin-polarised): from 24 s (8 k-points, bands at 11 k-points) to 3.2 min (32 k-points, bands at 49 k-points) on 16 vCPUs (Intel Xeon), summing to 4.2 min.", "Our DFT code, r²SCAN+U+rVV10+SOC single point with band energies (30 atoms, 8 k-points, bands at 11 k-points): 67 s on 16 vCPUs (Intel Xeon).", "Together these used 2.1 vCPU-hours."]}}